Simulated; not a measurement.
{"step": "AlH(CH3)2F* + TaF4* → Al(CH3)2F* + TaHF4*", "face": "Al₃Ta(110)", "about": "Part of a network of reactions for the thermal atomic layer deposition of Al3Ta on itself. The slab was cut from the crystal at rev-vdW-DF2's lattice (a = 3.846, c = 8.550 Å), and is 8.1 Å thick, with its lowest 57% of atoms held and Al outermost. In rev-vdW-DF2 it had the lowest surface energy of 23 endings of 9 low-index faces that aren't polar, each in its smallest cell, at chemical potentials midway between those of the film's equilibria with its two neighbouring solids. In rev-vdW-DF2's tests of this slab with Cl, CO and an adatom, a finer k-mesh than the energies' moved an energy of adsorption by up to 0.01 eV (0.7%), a wider cell (where the site was the same) by 0.01 eV (0.6%), and more held layers by 0.04 eV (2.3%), where the percentages are of those energies' mean size.", "method": "Plane-wave PAW DFT in our DFT code. rev-vdW-DF2 made the structures and vibrations, from starts that learned potentials proposed, and r²SCAN+rVV10, optB88-vdW and RPBE are single points on those structures. optB88-vdW is close kin to rev-vdW-DF2, so their agreement shows little, and RPBE has no dispersion, so it binds large fragments too weakly. A star marks what is adsorbed. Each fragment is alone in its cell on a clean face, where a film that grows is crowded and rough. Energies are electronic, with no zero-point energy unless they say so. The slab is Al66Ta18, with its lowest 48 atoms held, in a cell of 1.40 nm² by 27.5 Å, with a dipole correction. Its k-mesh is 2×2 shifted for structures and 3×3 for energies, which are extrapolated from a Gaussian smearing of 0.2 eV. Each energy had a search for lower electronic states. rev-vdW-DF2's also tested for a magnet, and the other methods have spin only where it found one. Wavenumbers are with the slab held still, so by the reduced mass the stretch of a bond to one of its atoms is too low, by up to about half where that atom is much the lighter. Reactants and products are each at their lowest found, and apart, from runs that aren't among those timed here. Atoms count as bonded within 1.22 times the sum of their covalent radii plus 0.1 Å, and hollows of different stacking aren't told apart.", "search": "The learned potential PET-MAD began 18 scans and 40 guesses with the bonds half made, and refined the lowest, which it also tried at 24 other places. Another learned potential climbed from 32 copies of the lowest tops. DFT tried 3 of the lowest paths, and a lower one may exist. Moves between sites and conformers are taken to be faster than the step. One calculator jumped between all these structures, which is the likely cause of any warning on its trajectory's energy.", "known_errors": ["Against 15 barriers of small molecules on Ru, Rh, Ir and NiAl, derived from measurements (three are those of functionals that match molecular beams, one of them RPBE), the mean absolute error was 0.41 eV (46% of the mean size) in rev-vdW-DF2, 0.50 (55%) in r²SCAN+rVV10, 0.35 (39%) in optB88-vdW and 0.16 (18%) in RPBE. On average rev-vdW-DF2 put the 7 from the gas 0.56 eV (77%) too low, the 5 splittings on the surface 0.29 eV (31%) too low and the 3 recombinations 0.28 eV (22%) too high. In rev-vdW-DF2, 29 differences between them of over 0.2 eV (0.87 on average) were 58% off, and 86% had the right sign. So rev-vdW-DF2 missed our pass mark (0.2 eV and 25%, with differences under 50% off and 85% right in sign). RPBE met it. Trends between faces are barely tested. No measured case had a halogen, a precursor or a large ligand, or was on Mo or a silicide.", "In all 26 whole reactions that were checked against tabulated enthalpies (of metal halides, carbonyls and RuO₄), all four methods put the way from the gaseous precursor to the film too far uphill, by a mean 1.6 to 1.9 eV a molecule (47% to 57% of the mean size). Their spread doesn't show this error, and how it's shared among the steps is unknown.", "A random 162 steps were searched again on PET-MAD alone, about three times as hard and from another seed. In rev-vdW-DF2 its top was over 0.1 eV lower (about 14% of a typical barrier) in 24, and that much higher in 11. Only 10 of the lower ones were converged saddles that lead to the products, and those were at most 0.5 eV lower.", "As a test of the program alone, VASP made r²SCAN+rVV10 single points on the same structures for 1099 steps of smaller fragments without spin. Its barriers differed from our DFT code's by a mean 0.004 eV (0.6% of their mean size), and by at most 0.03."], "outcome": "On the lowest proposed path DFT found no saddle, and its start relaxed straight to the products. The top is no stationary point: DFT relaxed it with its reacting coordinates held where PET-MAD's path was highest, and with springs on any other bond within the adsorbate that was about to part.", "top_above_the_reactants_eV": {"r²SCAN+rVV10": 0.2, "optB88-vdW": 0.48, "RPBE": 0.66}, "reaction_energy_eV": {"rev-vdW-DF2": -0.07, "r²SCAN+rVV10": -0.27, "optB88-vdW": 0.05, "RPBE": 0.2, "range": "0.47 eV, 319% of their mean size (0.32 eV without RPBE)", "signs": "differ"}, "rates": {"about": "By transition-state theory, at kT/h over the highest in free energy of the top and the two sides, with no tunnelling, diffusion or count of equivalent paths. Where two fragments meet, a constant is per site, and is to be multiplied by both coverages. The adsorbate's atoms vibrate harmonically on a rigid slab, with imaginary modes and those under 50 cm⁻¹ raised to that, which understates the entropy of what is loosely bound.", "°C": [200, 300, 400], "forward": {"rev-vdW-DF2_zero_point_change_to_the_top_eV": -0.03, "rev-vdW-DF2_prefactor_over_the_top_at_300_°C_per_s": "2.9e+11", "log10_rate_constant_per_s": {"rev-vdW-DF2": [8.0, 8.6, 9.0], "r²SCAN+rVV10": [9.6, 10.0, 10.2], "optB88-vdW": [6.6, 7.5, 8.1], "RPBE": [4.7, 5.9, 6.7], "range": [4.9, 4.1, 3.5], "range_without_RPBE": [3.0, 2.5, 2.1]}}, "backward": {"rev-vdW-DF2_zero_point_change_to_the_top_eV": -0.08, "rev-vdW-DF2_prefactor_over_the_top_at_300_°C_per_s": "1.6e+13", "log10_rate_constant_per_s": {"rev-vdW-DF2": [9.4, 10.1, 10.7], "r²SCAN+rVV10": [8.9, 9.8, 10.3], "optB88-vdW": [9.4, 10.1, 10.6], "RPBE": [9.0, 9.8, 10.4], "range": [0.5, 0.3, 0.4], "range_without_RPBE": [0.5, 0.3, 0.4]}}}, "in_rev-vdW-DF2": {"apart": {"AlH(CH3)2F*": "F to 1 Al; H to 1 Al", "TaF4*": "Ta to 4 Al and 1 Ta; F to 1 Al (×4)", "Al(CH3)2F*": "Al to 2 Al and 1 Ta; C to 1 Al; F to 1 Al", "TaHF4*": "Ta to 4 Al and 1 Ta; F to 1 Al (×3); H to 1 Al"}, "along_the_path": {"top": {"eV_against_the_top_on_the_structures_mesh": 0.0, "parting_Al1–H11_Å": 2.31, "forming_H11–Ta12_Å": 2.81, "bonded": "Al to 4 Al and 1 Ta; C to 1 Al; F to 1 Al (×4); H to 1 Al; Ta to 4 Al and 1 Ta"}, "after": {"eV_against_the_top_on_the_structures_mesh": -0.44, "parting_Al1–H11_Å": 3.1, "forming_H11–Ta12_Å": 1.91, "bonded": "Al to 4 Al and 1 Ta; C to 1 Al; F to 1 Al (×4); H to 1 Al; Ta to 4 Al and 1 Ta"}}, "at_the_top": {"bonds_to_the_slab_Å": {"Al1–Al(s)": [2.73, 2.87, 2.94, 3.1], "Al1–Ta(s)": [2.84], "C6–Al(s)": [2.18], "F10–Al(s)": [1.86], "H11–Al(s)": [1.64], "Ta12–Ta(s)": [2.69], "Ta12–Al(s)": [2.94, 2.99, 3.05, 3.07], "F14–Al(s)": [2.0], "F15–Al(s)": [1.99], "F16–Al(s)": [1.84]}, "own_bonds_Å": {"Al1–C2": 1.98, "Al1–C6": 2.21, "Al1–F10": 1.93, "Ta12–F13": 1.9, "Ta12–F14": 2.02, "Ta12–F15": 2.02, "Ta12–F16": 2.12}, "bader_charge_e": -2.87, "bader_charges_e": {"Al1": 1.81, "C2": -0.69, "C6": -0.9, "F10": -0.96, "Ta12": 1.66, "F13": -0.67, "F14": -0.82, "F15": -0.81, "F16": -0.85}, "work_function_eV": {"clean": 4.01, "with_it": 4.22}, "d_band_centre_of_the_bonded_atoms_when_clean_eV": 0.47, "largest_move_of_a_slab_atom_Å": 0.2, "wavenumbers_cm-1": "148i 67 70 89 91 98 107 116 123 133 153 162 178 184 198 203 222 238 263 283 318 356 381 390 405 430 449 467 496 597 599 629 645 663 694 1184 1203 1378 1383 1398 1400 1668 2906 2913 2950 2980 2996 3009", "structure_Å": "Al1 0.00 0.00 1.54; C2 -1.27 -0.60 2.94; H3 -1.12 -1.67 3.17; H4 -2.32 -0.46 2.65; H5 -1.13 -0.05 3.89; C6 1.31 1.59 2.33; H7 2.27 1.14 2.63; H8 1.43 2.69 2.38; H9 0.59 1.44 3.15; F10 1.29 -1.40 1.81; H11 -1.56 1.69 1.59; Ta12 -2.68 4.27 1.53; F13 -1.04 3.89 2.40; F14 -3.98 2.78 1.94; F15 -4.21 5.54 1.87; F16 -1.79 6.17 1.82; Ta(s) -0.07 -0.12 -1.30; Al(s) 1.35 -2.19 0.12; Al(s) -1.41 1.95 -0.02; Al(s) -1.44 -2.22 -0.07; Al(s) 1.34 1.95 0.18; Ta(s) -2.74 4.20 -1.16; Al(s) -4.25 6.33 0.04; Al(s) -1.34 6.44 0.06; Al(s) -4.20 2.04 0.09"}}, "notes": ["Another path has a saddle in rev-vdW-DF2, at +0.21 eV from this top."], "run_times": ["a search for a fragment's poses with the learned potential PET-MAD (95 atoms): 536 s on 16 vCPUs (AMD EPYC).", "a search for a step's saddles with the learned potential PET-MAD (100 atoms): 1,543 s on 16 vCPUs (AMD EPYC).", "rev-vdW-DF2 search for a saddle and its ends in our DFT code, with the learned potential PET-MAD choosing the steps, 2 runs (100 atoms): 615 to 1,184 s each on 16 vCPUs (AMD EPYC).", "rev-vdW-DF2 relaxation of a slab in our DFT code (84 atoms): 35 s on 16 vCPUs (AMD EPYC).", "rev-vdW-DF2 single point on a slab in our DFT code, with a search for lower electronic states, 3 runs (84 to 100 atoms): 17 to 286 s each on 16 vCPUs (AMD EPYC).", "r²SCAN+rVV10 single point on a slab in our DFT code, with a search for lower electronic states, 2 runs (84 to 100 atoms): 101 to 163 s each on 16 vCPUs (AMD EPYC).", "optB88-vdW single point on a slab in our DFT code, with a search for lower electronic states, 2 runs (84 to 100 atoms): 38 to 69 s each on 16 vCPUs (AMD EPYC).", "RPBE single point on a slab in our DFT code, with a search for lower electronic states, 2 runs (84 to 100 atoms): 43 to 183 s each on 16 vCPUs (AMD EPYC, Intel Xeon).", "searches for saddles and their ends with a learned potential, and not DFT (100 atoms): 31 s on one shared H100.", "rev-vdW-DF2 force constants of an adsorbate by finite differences in our DFT code, 3 runs (100 atoms): 611 to 1,167 s each on 16 vCPUs (AMD EPYC, Intel Xeon)."]}